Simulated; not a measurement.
{"formula": "Hf6CrIn2", "space_group": "P-62m", "property": "relaxed structure and formation energy", "method": {"name": "r²SCAN", "program": "dft", "known_error": "On magnetic metals in our tests, it missed measured formation enthalpies by 0.08 eV per atom and volumes by 2% on average. Its competing phases and elements may have used any of our builds. Put on one zero, their energies agreed within 0.13 meV per atom in nine of ten, but about one magnetic run in fifty ended in another state."}, "notes": ["A learned potential took the relaxation's first steps, and DFT finished it. No distortion of lower symmetry was looked for, except any that an order of spins or orbitals brings, so the crystal may be unstable against one.", "The values with spin–orbit coupling rest on a further run, with no atom moved and the spins started along c. All the others leave it out.", "The hull is built from a list of measured and predicted phases of these elements, in the same method. Most of those were relaxed by a learned potential and then loosely by DFT, which in a few left the potential's cell as it was.", "In our tests the cohesive energies of 22 transition metals missed by 0.4 eV per atom on average, and a compound carries its elements' errors in proportion.", "The states at the Fermi level are averaged over about 0.1 eV.", "A label such as Hf1 counts that element's sites, in the structure's order.", "Our list of phases has no other structure of this formula, so none was compared.", "r²SCAN puts the magnetic metals Cr, Fe and Co too low in energy beside many of their compounds, so one that has been made can seem unstable, most of all where that element is among its competing phases. In our tests, the formation energies of CoSb, Co₂P, Zr₂Co, HfCo₂, FeGe, FeSi and Cr₃Si lay about 0.1 to 0.2 eV per atom above measured ones, but those of Pt's alloys with Cr or Fe (CrPt₃, FePt, FePt₃ and Fe₃Pt) lay about as far below.", "r²SCAN can give a metal moments that are too large, or that the real one lacks, and can choose the wrong order."], "structure": {"cell": {"a": 8.07, "c": 3.409}, "sites": [["Hf", "3f", 0.3747, 0, 0], ["Hf", "3g", 0.7454, 0, 0.5], ["Cr", "1a", 0, 0, 0], ["In", "2d", "1/3", "2/3", 0.5]], "relaxed_in": "r²SCAN", "before_relaxation": {"source": "a calculated one from the Alexandria database", "space_group": "P-62m", "cell": {"a": 8.077, "c": 3.401}, "sites": [["Hf", "3f", 0.366, 0, 0], ["Hf", "3g", 0.7515, 0, 0.5], ["Cr", "1a", 0, 0, 0], ["In", "2d", "1/3", "2/3", 0.5]]}}, "values": {"formation_energy_eV_per_atom": -0.115, "energy_above_hull_meV_per_atom": 49, "cohesive_energy_eV_per_atom": 5.28, "band_gap_eV": 0.0, "states_at_fermi_level_per_eV_per_atom": 0.8, "unenhanced_sommerfeld_coefficient_mJ_per_K2_per_mol_of_atoms": 1.89, "density_g_per_cm3": 11.68, "volume_Å3_per_atom": 21.36, "magnetic_order": "antiferromagnetic", "kind_of_order_is_decided_in_this_method": true, "net_moment_μB_per_formula_unit": 0.0, "formation_energy_with_spin_orbit_eV_per_atom": -0.119, "band_gap_with_spin_orbit_eV": 0.0, "states_at_fermi_level_with_spin_orbit_per_eV_per_atom": 0.82, "dimensions_of_bonding": 3, "is_polar": false, "nearest_neighbours_Å": {"Hf–Cr": 2.67, "Hf–In": 3.06}, "neighbours": {"Hf1": "1 Cr at 3.02 Å, 4 In at 3.06 Å and 8 Hf (4 at 3.17, 2 at 3.41 and 2 at 3.44 Å)", "Hf2": "2 Cr at 2.67 Å (79° apart), 2 In at 3.06 Å and 10 Hf at 3.17 to 3.56 Å", "Cr": "9 Hf (6 at 2.67 and 3 at 3.02 Å)", "In": "9 Hf at 3.06 Å and 2 In at 3.41 Å"}, "shortest_distances_of_other_pairs_Å": {"Cr–Cr": 3.41}, "lowest_mixture_of_other_formulas": [{"formula": "Hf3In", "space_group": "I4/mmm", "share_of_atoms": 0.889, "formation_energy_eV_per_atom": -0.185, "structure_is_by_analogy": true}, {"formula": "Cr", "share_of_atoms": 0.111}], "energy_above_that_mixture_meV_per_atom": 49}, "notes_on_the_results": {"notes": ["The formation energy is relative to hcp Hf, antiferromagnetic bcc Cr and tetragonal In."]}, "run_times": {"relaxation_and_ground_state": ["The learned potential PET-OMat, first guess at the structure, which DFT may not use (9 atoms): 18 s on 4 vCPUs (Intel Xeon).", "r²SCAN single point, 18 runs: from 26 s (9 atoms, 250 k-points, light settings) to 2.5 min (9 atoms, 540 k-points, spin-polarised) on 4 vCPUs (Intel Xeon), summing to 26 min.", "r²SCAN single point, 13 runs (spin-polarised): from 32 s (18 atoms, 180 k-points, light settings) to 9.5 min (36 atoms, 144 k-points, light settings) on 16 vCPUs, summing to 31 min.", "r²SCAN relaxation, 8 runs (spin-polarised): from 24 s (9 atoms, 275 k-points, 5 steps) to 3.9 min (18 atoms, 120 k-points, 6 steps) on 16 vCPUs, summing to 12 min.", "r²SCAN single point with band energies (18 atoms, 240 k-points, bands at 115 k-points, spin-polarised): 5.0 min on 16 vCPUs (Intel Xeon).", "r²SCAN single point with density of states (18 atoms, 75 k-points, 600-point k-mesh for the density of states, spin-polarised): 2.4 min on 16 vCPUs (Intel Xeon).", "r²SCAN+SOC single point with density of states (18 atoms, 75 k-points, 600-point k-mesh for the density of states): 2.2 min on 16 vCPUs (AMD EPYC).", "Together these used 16 vCPU-hours."]}}